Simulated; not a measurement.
{"material": "amorphous Al₀.₈Ca₀.₂O₁.₄ on monolayer WSe₂", "family": "amorphous insulators on monolayer channels", "design": {"channel": "WSe2", "host": "Al", "guest": "Ca", "share": 0.2, "nitrogen": 0}, "what": "one periodic stack of amorphous Al₀.₈Ca₀.₂O₁.₄ and monolayer WSe₂, with two interfaces", "formula": "Al48Ca12W12H8O88Se24", "method": "A stack is periodic, with one perfect trigonal prismatic sheet of 12 formula units between the two faces of a film of the insulator. The film was melted and quenched alone by the learned potential PET-MAD, with every mass set to 25 u, and four hydrogens on each face, which extra anions balance (two H₂O in an oxide). Restraints kept it within 21 Å, the anions apart, and each hydrogen on an anion near its face. That potential, with D3's dispersion, laid the sheet on the film and set the stack's height. Then r²SCAN+rVV10 relaxed its atoms for up to about eight steps at Γ, and r²SCAN at one other k-point lined up the sheet and the film's middle by the potentials at their atoms. The insulator's edges are medians over 6 cells of the glass alone, which PET-MAD quenched and r²SCAN relaxed. They are from PBE0 with 1/ε∞ of exact exchange, in one snapshot of PET-MAD's zero-point and 300 K vibrations. The sheet is cut from the 2H crystal, as r²SCAN+rVV10 relaxes that. Its edges are the free sheet's in HSE06, each moved as spin–orbit coupling moves r²SCAN's. The code is our DFT code, but for the crystal, the spin–orbit shifts and the glass's ε∞, which are VASP's.", "check_against_measurements": {"summary": "This method failed its check, against 20 barriers for holes by photoemission on MoS₂ and WS₂ of one or more layers. A change of insulator was 1.31 eV off (root mean square), where 0.5 was allowed and predicting no change gives 1.28. The values were 1.0 eV off, and the worst, one each of TiO₂ and ZnO, 2.5 eV. Three changes of channel on silica were 0.95 eV off, against 0.57. Six conduction edges by internal photoemission were from 0.4 eV too low to 1.4 eV too high. These figures are from before hydrogen was tethered to the anions in the melt. The channel's gap, which the barrier for electrons subtracts, is unchecked, as are the density, the permittivity and the bonds.", "properties": {}}, "caveats": ["The barriers rest on the dipoles of the film's faces, which the potential and the assumed amount of hydrogen set, and the standard errors leave that out. The potential feels no long-range field, and nothing keeps a film unpolarised. So a stack's barriers are for the film's middle, between faces whose own can differ by 2 eV. An insulator that is grown on a sheet may meet it quite differently, and its screening of the sheet's gap isn't included.", "A stack has a gap if r²SCAN gives it over 0.3 eV at its one k-point. The others are averaged in, and the mean is unsound if they are the majority.", "By our own rule, a cell is partly crystallised if its cations' strongest Bragg peak is over half a perfect crystal's. Glassy ones have 0.15 to 0.4 of it, and some lie between.", "The hybrid's gaps of these glasses can miss those of real films by about 2 eV either way. Silica's is 9.9 eV against a measured 8.9 (Afanas'ev and Stesmans, 2000).", "The quick quench leaves defects in some films, such as molecules of water, or silicon with under four anions."], "this_stack": {"electron_barrier_ev": 2.129, "hole_barrier_ev": 3.09, "r2scan_gap_at_one_k_point_ev": 2.259}, "mean_of_all_stacks": {"electron_barrier_ev": 1.99, "hole_barrier_ev": 3.234, "percent_with_a_gap": 100.0}, "partly_crystallised": false, "strongest_bragg_peak_of_the_cations": 0.197, "closest_pair_across_without_hydrogen": {"atoms": "Se–Al", "angstrom": 2.59}, "hydrogens_on_no_anion": 0, "oxygens_with_two_or_more_hydrogens": 0, "quench_ps": 14.1, "structure_from_learned_potential": {"lattice_angstrom": [[11.424, 0.0, 0.0], [-5.712, 9.894, 0.0], [0.0, 0.0, 24.974]], "sites_fractional": [["W", 0.2176, 0.6689, 0.072], ["Se", 0.8846, 0.3346, 0.0041], ["Se", 0.8844, 0.3328, 0.1357], ["W", 0.3838, 0.0019, 0.0711], ["Se", 0.053, 0.6702, 0.0053], ["Se", 0.0503, 0.6676, 0.1387], ["W", 0.2174, 0.168, 0.0717], ["Se", 0.8858, 0.8358, 0.0056], ["Se", 0.8844, 0.8357, 0.1388], ["W", 0.3833, 0.5012, 0.0721], ["Se", 0.0503, 0.1671, 0.0053], ["Se", 0.0507, 0.1681, 0.1382], ["W", 0.5507, 0.8358, 0.0714], ["Se", 0.2174, 0.5022, 0.0057], ["Se", 0.2167, 0.5011, 0.1385], ["W", 0.5479, 0.3325, 0.0709], ["Se", 0.2167, 0.0012, 0.0049], ["Se", 0.2184, 0.0023, 0.1386], ["W", 0.7182, 0.6712, 0.0717], ["Se", 0.3825, 0.3351, 0.0047], ["Se", 0.3838, 0.3346, 0.1384], ["W", 0.8837, 0.0014, 0.0715], ["Se", 0.5501, 0.6686, 0.0059], ["Se", 0.5505, 0.669, 0.1384], ["W", 0.7157, 0.1668, 0.0702], ["Se", 0.3842, 0.8351, 0.0047], ["Se", 0.3846, 0.8359, 0.138], ["W", 0.8869, 0.5027, 0.071], ["Se", 0.5493, 0.1673, 0.0038], ["Se", 0.5507, 0.1684, 0.1374], ["W", 0.0518, 0.8353, 0.0723], ["Se", 0.7179, 0.5024, 0.0068], ["Se", 0.7166, 0.5016, 0.1368], ["W", 0.0519, 0.3345, 0.0711], ["Se", 0.7175, 0.0008, 0.0043], ["Se", 0.7172, 0.0021, 0.1375], ["Al", 0.3093, 0.7042, 0.2955], ["O", 0.6015, 0.1673, 0.4742], ["O", 0.3749, 0.0917, 0.6478], ["O", 0.6114, 0.4185, 0.7355], ["Al", 0.7, 0.2954, 0.5222], ["O", 0.2328, 0.7069, 0.6817], ["O", 0.9497, 0.0497, 0.337], ["O", 0.7259, 0.2867, 0.7911], ["O", 0.5798, 0.076, 0.8503], ["O", 0.8726, 0.4257, 0.6952], ["Al", 0.4854, 0.3795, 0.7864], ["Al", 0.9013, 0.4443, 0.6212], ["Al", 0.3668, 0.7706, 0.7284], ["O", 0.0578, 0.5043, 0.4297], ["O", 0.7767, 0.3119, 0.5873], ["Al", 0.7879, 0.8388, 0.8728], ["O", 0.762, 0.0524, 0.765], ["O", 0.3112, 0.3193, 0.45], ["O", 0.3347, 0.8799, 0.7696], ["Al", 0.8679, 0.1692, 0.4964], ["O", 0.4554, 0.8491, 0.3186], ["O", 0.6158, 0.8046, 0.588], ["O", 0.7685, 0.6843, 0.5786], ["Al", 0.4276, 0.4793, 0.4752], ["O", 0.165, 0.9606, 0.4595], ["Al", 0.3486, 0.2799, 0.3869], ["O", 0.7569, 0.0082, 0.5261], ["Al", 0.7351, 0.1372, 0.8167], ["O", 0.1965, 0.657, 0.5573], ["Ca", 0.8447, 0.1719, 0.3313], ["Al", 0.5415, 0.0211, 0.3013], ["O", 0.8761, 0.2192, 0.8576], ["O", 0.0197, 0.2151, 0.5358], ["O", 0.1831, 0.638, 0.3457], ["O", 0.6965, 0.8864, 0.4044], ["O", 0.7515, 0.4684, 0.4968], ["O", 0.1091, 0.9251, 0.6693], ["O", 0.53, 0.2349, 0.563], ["Al", 0.1758, 0.8079, 0.806], ["Al", 0.5916, 0.9262, 0.5515], ["Al", 0.5541, 0.1782, 0.4079], ["O", 0.4176, 0.0429, 0.2688], ["O", 0.5791, 0.6191, 0.6753], ["Ca", 0.4991, 0.8899, 0.4098], ["Al", 0.7023, 0.3311, 0.7237], ["O", 0.0652, 0.6449, 0.7861], ["Ca", 0.9507, 0.4425, 0.8257], ["O", 0.3979, 0.6812, 0.7782], ["O", 0.9162, 0.14, 0.4328], ["O", 0.3702, 0.3768, 0.7389], ["Al", 0.2305, 0.9893, 0.3953], ["Al", 0.1003, 0.8115, 0.2917], ["O", 0.5651, 0.0222, 0.5972], ["Al", 0.218, 0.0157, 0.6166], ["Al", 0.0849, 0.7259, 0.5604], ["O", 0.863, 0.3264, 0.4895], ["O", 0.4145, 0.4109, 0.3368], ["O", 0.2243, 0.1224, 0.3622], ["O", 0.1438, 0.3064, 0.8803], ["O", 0.0475, 0.3548, 0.7629], ["O", 0.551, 0.5593, 0.4258], ["Ca", 0.3655, 0.0021, 0.5025], ["O", 0.1638, 0.3788, 0.3624], ["O", 0.0935, 0.9507, 0.2724], ["O", 0.3076, 0.5598, 0.2745], ["O", 0.9036, 0.5678, 0.8899], ["Al", 0.9941, 0.3654, 0.6992], ["O", 0.2281, 0.7876, 0.2575], ["Al", 0.9475, 0.9057, 0.667], ["Al", 0.8518, 0.6485, 0.3556], ["O", 0.3884, 0.3555, 0.6299], ["O", 0.6208, 0.802, 0.8558], ["Al", 0.5384, 0.1478, 0.623], ["Ca", 0.2057, 0.3489, 0.5983], ["Al", 0.58, 0.2292, 0.8409], ["O", 0.9813, 0.619, 0.6125], ["O", 0.1982, 0.8969, 0.5683], ["O", 0.9293, 0.1977, 0.6829], ["Al", 0.2695, 0.4056, 0.3038], ["O", 0.71, 0.6667, 0.3562], ["Ca", 0.2716, 0.4583, 0.8003], ["O", 0.9399, 0.988, 0.7237], ["Al", 0.7272, 0.6251, 0.6434], ["O", 0.1445, 0.8361, 0.3614], ["Al", 0.9146, 0.5067, 0.464], ["Al", 0.0799, 0.468, 0.3605], ["Ca", 0.44, 0.839, 0.85], ["Al", 0.9978, 0.8461, 0.4729], ["O", 0.6896, 0.0819, 0.2611], ["O", 0.6413, 0.4496, 0.6343], ["O", 0.1805, 0.2483, 0.2726], ["Al", 0.5392, 0.6294, 0.8759], ["O", 0.5028, 0.5083, 0.8277], ["O", 0.5237, 0.4718, 0.5312], ["Al", 0.5087, 0.3671, 0.5855], ["O", 0.9433, 0.6536, 0.2959], ["Ca", 0.7085, 0.041, 0.6678], ["Al", 0.9895, 0.9496, 0.7863], ["O", 0.9399, 0.6227, 0.4074], ["O", 0.3202, 0.5417, 0.4933], ["O", 0.3462, 0.5843, 0.6208], ["Ca", 0.1277, 0.3418, 0.4524], ["O", 0.6252, 0.1153, 0.3606], ["Ca", 0.0312, 0.7006, 0.7019], ["Al", 0.9421, 0.1398, 0.748], ["Al", 0.7777, 0.8426, 0.5521], ["O", 0.9341, 0.3953, 0.3226], ["Al", 0.128, 0.6942, 0.402], ["O", 0.4432, 0.2164, 0.8058], ["Ca", 0.6389, 0.7654, 0.7604], ["Al", 0.7013, 0.5844, 0.5195], ["Al", 0.9848, 0.1546, 0.869], ["O", 0.0268, 0.1164, 0.8051], ["Al", 0.7383, 0.5258, 0.9044], ["O", 0.1682, 0.1283, 0.5913], ["Al", 0.3077, 0.6883, 0.5011], ["O", 0.8997, 0.8432, 0.4164], ["O", 0.2594, 0.7573, 0.4486], ["Al", 0.5075, 0.7058, 0.6403], ["O", 0.7124, 0.7307, 0.4911], ["O", 0.7032, 0.6594, 0.9013], ["Al", 0.5839, 0.4814, 0.3645], ["O", 0.7555, 0.3727, 0.2396], ["O", 0.7288, 0.4682, 0.3411], ["O", 0.6374, 0.3649, 0.8838], ["O", 0.5159, 0.307, 0.3953], ["O", 0.6223, 0.1856, 0.6858], ["Al", 0.6957, 0.7356, 0.4193], ["O", 0.841, 0.8158, 0.8106], ["Ca", 0.3196, 0.0629, 0.7362], ["Al", 0.1052, 0.0918, 0.3046], ["O", 0.0664, 0.4453, 0.6362], ["O", 0.9892, 0.6914, 0.5016], ["O", 0.2263, 0.8138, 0.874], ["O", 0.395, 0.0303, 0.4102], ["O", 0.3775, 0.6079, 0.8907], ["Al", 0.4919, 0.4341, 0.6856], ["O", 0.8507, 0.7343, 0.6862], ["Al", 0.0118, 0.0671, 0.5623], ["O", 0.1258, 0.9239, 0.7871], ["O", 0.9018, 0.9942, 0.8989], ["Al", 0.211, 0.6123, 0.6247], ["O", 0.8855, 0.9571, 0.612], ["O", 0.9479, 0.9252, 0.521], ["O", 0.5212, 0.8237, 0.6904], ["Al", 0.8423, 0.4649, 0.2952], ["Al", 0.8778, 0.9862, 0.3995], ["O", 0.4615, 0.8453, 0.5066], ["H", 0.7016, 0.1589, 0.2406], ["H", 0.2986, 0.8837, 0.2509], ["H", 0.81, 0.3736, 0.2102], ["H", 0.4207, 0.1243, 0.2596], ["H", 0.9804, 0.6571, 0.8936], ["H", 0.2248, 0.8775, 0.8988], ["H", 0.3274, 0.5733, 0.9236], ["H", 0.1879, 0.3263, 0.9145]]}, "structure_after_r2scan": {"lattice_angstrom": [[11.424, 0.0, 0.0], [-5.712, 9.894, 0.0], [0.0, 0.0, 24.974]], "sites_fractional": [["W", 0.2359, 0.6673, 0.0748], ["Se", 0.9033, 0.3325, 0.0061], ["Se", 0.9041, 0.3323, 0.1383], ["W", 0.4027, 0.0003, 0.074], ["Se", 0.0717, 0.6685, 0.0072], ["Se", 0.0673, 0.6649, 0.1413], ["W", 0.2356, 0.1667, 0.0743], ["Se", 0.9041, 0.8344, 0.007], ["Se", 0.9023, 0.8342, 0.1414], ["W", 0.4026, 0.4996, 0.0751], ["Se", 0.0693, 0.1652, 0.0069], ["Se", 0.0689, 0.1657, 0.1414], ["W", 0.5689, 0.8342, 0.0745], ["Se", 0.2362, 0.5003, 0.0085], ["Se", 0.2349, 0.4986, 0.1416], ["W", 0.567, 0.3318, 0.0731], ["Se", 0.2353, 0.9996, 0.0074], ["Se", 0.236, 0.0001, 0.1413], ["W", 0.7362, 0.67, 0.0736], ["Se", 0.4007, 0.3336, 0.0068], ["Se", 0.4028, 0.3323, 0.1416], ["W", 0.9028, 0.0001, 0.0736], ["Se", 0.567, 0.6673, 0.0083], ["Se", 0.5698, 0.6677, 0.1417], ["W", 0.7345, 0.1657, 0.0729], ["Se", 0.4024, 0.8335, 0.0074], ["Se", 0.4029, 0.8344, 0.1416], ["W", 0.9043, 0.5007, 0.0729], ["Se", 0.5677, 0.1655, 0.0061], ["Se", 0.5691, 0.1673, 0.1403], ["W", 0.0688, 0.8329, 0.0745], ["Se", 0.7354, 0.5018, 0.0077], ["Se", 0.7356, 0.5015, 0.1389], ["W", 0.0701, 0.3315, 0.0735], ["Se", 0.7351, 0.9989, 0.0065], ["Se", 0.7368, 0.001, 0.1405], ["Al", 0.3012, 0.704, 0.2949], ["O", 0.5936, 0.1672, 0.4734], ["O", 0.3683, 0.0895, 0.6471], ["O", 0.607, 0.4187, 0.7351], ["Al", 0.6936, 0.2949, 0.5216], ["O", 0.2302, 0.7096, 0.681], ["O", 0.9439, 0.0495, 0.3363], ["O", 0.7235, 0.2878, 0.7905], ["O", 0.5784, 0.077, 0.8497], ["O", 0.867, 0.4254, 0.6944], ["Al", 0.4814, 0.379, 0.7862], ["Al", 0.8962, 0.4457, 0.6203], ["Al", 0.365, 0.7705, 0.7277], ["O", 0.051, 0.5043, 0.4291], ["O", 0.7729, 0.3127, 0.5863], ["Al", 0.7899, 0.841, 0.8722], ["O", 0.7613, 0.0552, 0.7635], ["O", 0.3063, 0.3205, 0.4491], ["O", 0.3347, 0.8802, 0.7694], ["Al", 0.8623, 0.1692, 0.4961], ["O", 0.4472, 0.8489, 0.3179], ["O", 0.6083, 0.8033, 0.5866], ["O", 0.7625, 0.6836, 0.5782], ["Al", 0.4229, 0.4803, 0.4745], ["O", 0.1595, 0.9642, 0.4586], ["Al", 0.3428, 0.2805, 0.3859], ["O", 0.7509, 0.0083, 0.5256], ["Al", 0.7331, 0.1382, 0.8156], ["O", 0.1914, 0.6579, 0.5566], ["Ca", 0.8374, 0.1695, 0.3292], ["Al", 0.5338, 0.0209, 0.3004], ["O", 0.8738, 0.2195, 0.8565], ["O", 0.013, 0.2149, 0.5363], ["O", 0.1752, 0.6376, 0.3451], ["O", 0.6904, 0.8858, 0.403], ["O", 0.7454, 0.4684, 0.4966], ["O", 0.1016, 0.9206, 0.6685], ["O", 0.525, 0.235, 0.5631], ["Al", 0.1758, 0.8094, 0.8054], ["Al", 0.5854, 0.9262, 0.5506], ["Al", 0.5471, 0.1774, 0.4069], ["O", 0.4115, 0.0435, 0.2679], ["O", 0.5741, 0.6189, 0.6747], ["Ca", 0.4937, 0.8895, 0.4087], ["Al", 0.6976, 0.3312, 0.7233], ["O", 0.065, 0.6459, 0.786], ["Ca", 0.9489, 0.444, 0.8262], ["O", 0.3977, 0.6823, 0.7778], ["O", 0.9119, 0.1404, 0.4326], ["O", 0.3663, 0.3773, 0.7388], ["Al", 0.2231, 0.9887, 0.3942], ["Al", 0.093, 0.8111, 0.2909], ["O", 0.5606, 0.0221, 0.597], ["Al", 0.211, 0.0135, 0.6164], ["Al", 0.0787, 0.726, 0.5593], ["O", 0.8559, 0.3254, 0.4883], ["O", 0.4082, 0.4119, 0.3358], ["O", 0.219, 0.1228, 0.361], ["O", 0.141, 0.311, 0.8799], ["O", 0.0433, 0.3549, 0.7624], ["O", 0.5478, 0.5587, 0.4253], ["Ca", 0.3573, 0.0004, 0.5009], ["O", 0.1579, 0.3787, 0.362], ["O", 0.087, 0.9507, 0.2714], ["O", 0.299, 0.5594, 0.2737], ["O", 0.9069, 0.5717, 0.8909], ["Al", 0.99, 0.3674, 0.6988], ["O", 0.222, 0.7887, 0.257], ["Al", 0.9415, 0.9049, 0.6667], ["Al", 0.8439, 0.6429, 0.3527], ["O", 0.3824, 0.3544, 0.6299], ["O", 0.6236, 0.804, 0.8534], ["Al", 0.5317, 0.1461, 0.6227], ["Ca", 0.1947, 0.3434, 0.6025], ["Al", 0.5796, 0.2311, 0.8413], ["O", 0.975, 0.6205, 0.6117], ["O", 0.1919, 0.8972, 0.5671], ["O", 0.9309, 0.2007, 0.6815], ["Al", 0.2626, 0.4055, 0.3029], ["O", 0.7064, 0.6669, 0.3557], ["Ca", 0.2702, 0.4604, 0.7995], ["O", 0.938, 0.9894, 0.7234], ["Al", 0.7222, 0.6246, 0.643], ["O", 0.1338, 0.8345, 0.361], ["Al", 0.9068, 0.5053, 0.4631], ["Al", 0.0734, 0.4673, 0.3601], ["Ca", 0.4405, 0.8405, 0.8494], ["Al", 0.9933, 0.8495, 0.4732], ["O", 0.6804, 0.0775, 0.2596], ["O", 0.6351, 0.4492, 0.634], ["O", 0.1739, 0.2483, 0.2718], ["Al", 0.5412, 0.6323, 0.8743], ["O", 0.4973, 0.5049, 0.8288], ["O", 0.5176, 0.4717, 0.5307], ["Al", 0.5023, 0.3667, 0.585], ["O", 0.9379, 0.6509, 0.2936], ["Ca", 0.7083, 0.0438, 0.6659], ["Al", 0.9917, 0.9533, 0.7857], ["O", 0.929, 0.6179, 0.4057], ["O", 0.317, 0.5455, 0.4908], ["O", 0.3405, 0.5831, 0.6213], ["Ca", 0.1229, 0.3429, 0.4525], ["O", 0.6189, 0.1149, 0.3594], ["Ca", 0.0264, 0.7009, 0.702], ["Al", 0.942, 0.1429, 0.7471], ["Al", 0.7704, 0.8409, 0.5519], ["O", 0.9277, 0.3936, 0.322], ["Al", 0.119, 0.6927, 0.4016], ["O", 0.4424, 0.2172, 0.8059], ["Ca", 0.645, 0.7738, 0.7586], ["Al", 0.6951, 0.5846, 0.5189], ["Al", 0.9839, 0.157, 0.8682], ["O", 0.027, 0.1195, 0.8044], ["Al", 0.7411, 0.529, 0.9045], ["O", 0.158, 0.1254, 0.5933], ["Al", 0.3016, 0.6895, 0.4998], ["O", 0.8934, 0.8461, 0.4177], ["O", 0.2515, 0.7587, 0.4479], ["Al", 0.5026, 0.7054, 0.6397], ["O", 0.705, 0.7308, 0.491], ["O", 0.704, 0.6616, 0.9014], ["Al", 0.5781, 0.4816, 0.3633], ["O", 0.7587, 0.3675, 0.2362], ["O", 0.7191, 0.4658, 0.3361], ["O", 0.6407, 0.3676, 0.8842], ["O", 0.5102, 0.307, 0.3938], ["O", 0.6166, 0.1854, 0.6855], ["Al", 0.693, 0.7364, 0.4189], ["O", 0.8447, 0.8183, 0.8104], ["Ca", 0.3235, 0.0639, 0.7361], ["Al", 0.0993, 0.0919, 0.3038], ["O", 0.0617, 0.4484, 0.636], ["O", 0.9841, 0.6928, 0.5001], ["O", 0.2265, 0.8167, 0.8734], ["O", 0.3879, 0.0293, 0.4083], ["O", 0.3853, 0.6186, 0.8926], ["Al", 0.4874, 0.4342, 0.6852], ["O", 0.8431, 0.7341, 0.6867], ["Al", 0.0028, 0.0665, 0.5633], ["O", 0.1278, 0.9268, 0.7858], ["O", 0.9033, 0.9967, 0.8988], ["Al", 0.2074, 0.6142, 0.6239], ["O", 0.8754, 0.9561, 0.6128], ["O", 0.9422, 0.9244, 0.5224], ["O", 0.5199, 0.8252, 0.6897], ["Al", 0.8369, 0.4621, 0.2927], ["Al", 0.872, 0.987, 0.3991], ["O", 0.4548, 0.8469, 0.5056], ["H", 0.6906, 0.1533, 0.2386], ["H", 0.2927, 0.885, 0.2509], ["H", 0.8208, 0.3547, 0.2142], ["H", 0.4107, 0.1254, 0.2605], ["H", 0.985, 0.6607, 0.8934], ["H", 0.2281, 0.8836, 0.8973], ["H", 0.3326, 0.5771, 0.9243], ["H", 0.1817, 0.336, 0.9147]]}, "definitions": "The barrier for holes is the channel's valence edge less the insulator's, and that for electrons is the insulator's conduction edge less the channel's. By our own rule, the glass's valence edge passes over one filled level for every 20 anions, which in oxides usually puts it 0.2 to 0.7 eV under the highest, and with nitrogen can put it further. Its conduction edge passes over up to as many empty levels that are spread over fewer than ten atoms.", "run_times": ["r²SCAN and HSE06 on the channel in our DFT code, 2 runs (3 to 12 atoms): 24 to 45 s each on 16 vCPUs (AMD EPYC, Intel Xeon).", "melt, quench and vibrations of the glass with PET-MAD, 6 runs (120 atoms): 2,624 to 3,227 s each on 4 vCPUs (AMD EPYC).", "r²SCAN relaxation of the glass in our DFT code, 6 runs (120 atoms): 98 to 275 s each on 16 vCPUs (AMD EPYC).", "levels of the glass in our DFT code, once with HSE06 and twice with dielectric-dependent PBE0, 6 runs (120 atoms): 168 to 495 s each on 16 vCPUs (AMD EPYC, Intel Xeon).", "melt and quench of the film with PET-MAD, 16 runs (156 atoms): 1,001 to 3,223 s each on 4 vCPUs (AMD EPYC, Intel Xeon).", "relaxation of the sheet on the film with PET-MAD and D3, 16 runs (192 atoms): 408 to 915 s each on 4 vCPUs (AMD EPYC, Intel Xeon).", "r²SCAN+rVV10 relaxation of the stack in our DFT code, 16 runs (192 atoms): 63 to 142 s each on 16 vCPUs (AMD EPYC, Intel Xeon)."]}